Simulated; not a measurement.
{"material": "Ti(0001) on SrHfO₃(001) (orthorhombic perovskite structure)", "family": "metal films on oxides and halides", "design": {"metal": "Ti(0001)", "substrate": "SrHfO3(001)"}, "interface": "Ti(0001) on SrHfO₃(001) (orthorhombic perovskite structure)", "metal_structure": "hcp", "model": "A clean film on a clean face, at 0 K. It is strained to a common cell with at least six of its atoms to a layer, and never to a smaller one or a multiple of that, even where the two lattices match, so it usually meets the face at many different sites. The work of adhesion is the work to part them, or twice the metal's surface energy if that is less. The contact angle follows from it by the Young–Dupré equation.", "method": "r²SCAN+rVV10 with PAW at 450 eV, in the DFT code. The learned potential PET-MAD searched for the face's reconstruction and the film's placing, and DFT relaxed the lowest that it found, with the ceramic's lower half held and the film's outer layers rigid. There is no dipole correction. Each material's crystal and surface energy, and an insulator's band edges, were calculated once beforehand, and aren't among this design's timed runs.", "check_against_measurements": {"summary": "The work of adhesion was compared with published wetting, mostly read at second hand (Harding 1970, Ogino 1973, Li 1992, Gladkikh 2015, and others). Nearly all is of liquid drops, whose works were divided by 0.78, the median ratio of the liquids' measured tensions to the calculated surface energies. On 46 pairs, changes were 0.73 J/m² off, against 0.84 for predicting none, but changes of substrate alone were no better than predicting none, and Fe, Co and Ni on silica came out about 1 J/m² too low. So the least change is supported only for a change of metal. A single contact angle, fitted to all pairs, does better, at 0.60. Pairs that reacted in the laboratory were left out, though some are allowed here, such as Ti on MgO. The angle was not scored, and the height and the barrier are unchecked. Three pairs that were found later, on Y₂O₃ and BaTiO₃, were missed by 0.4 to 0.6 J/m², and leave those figures nearly as they are. Only 16 of the listed crystals were compared, so the rest are unchecked, as are films of Sb, Bi and compounds.", "properties": {"work of adhesion": {"bar": "missed, with an error in a change of 0.73 J/m² where at most 0.45 was allowed, and 73% of signs right where 80% were needed", "least_change_taken_as_resolved": "0.8 J/m²"}}, "failed": {"a work of adhesion's change between two substrates": "an error in a change of 0.68 J/m², against a bar of 0.45 and 0.60 for predicting no change"}}, "known_limit": "The work to part is the strained film's, while the metal's surface energy is the unstrained one. The contact angle, the cap on the work of adhesion and any interface energy therefore mix the two, and may be biased where the strain changes the film's area by over 5%, as it does in this cell. The size of that bias wasn't calculated.", "warnings": ["A barrier below about 1 eV may be no barrier at all, since r²SCAN's Fermi level stops near its own conduction edge, which lies up to 0.8 eV below HSE06's."], "work_of_adhesion_J_per_m2": 2.36, "work_to_part_J_per_m2": 2.36, "work_to_part_before_sides_relax_J_per_m2": 4.19, "work_to_part_by_PET_MAD_J_per_m2": 2.21, "given_back_as_sides_relax_J_per_m2": {"film": 0.18, "ceramic": 1.66}, "contact_angle_degrees": 91, "metal_surface_energy_J_per_m2": 2.4, "ceramic_surface_energy_mean_of_both_faces_J_per_m2": 1.63, "first_layer_above_highest_ceramic_atom_angstrom": 1.16, "first_layer_to_nearest_ceramic_atom": {"Ti–O": {"least_angstrom": 1.98, "mean_angstrom": 2.29, "film_atoms": 12, "film_atoms_near_the_least": 10, "near_means_within_angstrom": 0.35}, "Ti–Sr": {"least_angstrom": 3.08, "mean_angstrom": 3.54, "film_atoms": 12, "film_atoms_near_the_least": 6, "near_means_within_angstrom": 0.35}, "Ti–Hf": {"least_angstrom": 2.94, "mean_angstrom": 3.41, "film_atoms": 12, "film_atoms_near_the_least": 6, "near_means_within_angstrom": 0.35}}, "in_the_top_angstrom_of_a_cell_of_the_bare_face": "4 O, 2 Sr and 2 Hf", "area_angstrom2": 94.1, "film_principal_strains": [0.0699, -0.0128], "angle_as_laid_between_film_shortest_in_plane_bond_and_face_shortest_repeat_degrees": 0.0, "k_mesh": [5, 2, 1], "electron_barrier_with_HSE06_edges_eV": 0.97, "ceramic_HSE06_gap_on_its_mesh_eV": 5.88, "barrier_range_over_the_middle_atoms_eV": 0.68, "barrier_definition": "The bulk's HSE06 conduction edge, lined up on the electrostatic potential at the slab's middle atoms, less the slab's r²SCAN+rVV10 Fermi level. The range is the span of those atoms' line-ups. That span is between single sites of a thin, relaxed slab, and isn't the mean's error. In 173 test designs the innermost atoms alone moved the mean by at most about 0.25 eV.", "bulk_HSE06_and_r2SCAN_edges_seconds_on_16_CPUs": 79, "crystals": ["SrHfO₃ is indexed in Pnma, with a = 5.781 Å, b = 8.139 Å, c = 5.754 Å, as DFT relaxed it. It started from the Materials Project's entry mp-3378, which PET-MAD relaxed first."], "structure_relaxed_by_PET_MAD": {"cell_angstrom": [[5.781, 0.0, 0.0], [0.0, 16.279, 0.0], [0.0, 0.0, 30.234]], "elements": ["O", "O", "O", "O", "O", "O", "Sr", "Sr", "Hf", "Hf", "Hf", "Hf", "Sr", "Sr", "O", "O", "O", "O", "O", "O", "O", "O", "O", "O", "O", "O", "Sr", "Sr", "Hf", "Hf", "Hf", "Hf", "Sr", "Sr", "O", "O", "O", "O", "O", "O", "O", "O", "O", "O", "O", "O", "Sr", "Sr", "Hf", "Hf", "Hf", "Hf", "Sr", "Sr", "O", "O", "O", "O", "O", "O", "O", "O", "O", "O", "O", "O", "Sr", "Sr", "Hf", "Hf", "Hf", "Hf", "Sr", "Sr", "O", "O", "O", "O", "O", "O", "Ti", "Ti", "Ti", "Ti", "Ti", "Ti", "Ti", "Ti", "Ti", "Ti", "Ti", "Ti", "Ti", "Ti", "Ti", "Ti", "Ti", "Ti", "Ti", "Ti", "Ti", "Ti", "Ti", "Ti", "Ti", "Ti", "Ti", "Ti", "Ti", "Ti", "Ti", "Ti", "Ti", "Ti", "Ti", "Ti", "Ti", "Ti", "Ti", "Ti", "Ti", "Ti", "Ti", "Ti", "Ti", "Ti", "Ti", "Ti"], "positions_angstrom": [[3.882, 8.093, 5.5], [3.882, 16.233, 5.5], [3.882, 4.115, 5.5], [3.882, 12.255, 5.5], [0.201, 2.034, 6.038], [0.201, 10.174, 6.038], [2.731, 6.104, 6.349], [2.731, 14.244, 6.349], [5.54, 0.048, 6.476], [5.54, 8.187, 6.476], [5.539, 4.021, 6.476], [5.539, 12.161, 6.476], [2.749, 2.035, 6.189], [2.749, 10.174, 6.189], [0.145, 6.104, 6.472], [0.145, 14.243, 6.472], [1.655, 3.899, 7.608], [1.655, 12.039, 7.608], [1.655, 0.17, 7.608], [1.655, 8.309, 7.608], [4.643, 0.25, 8.194], [4.643, 8.389, 8.194], [4.643, 3.819, 8.194], [4.643, 11.958, 8.194], [3.046, 6.104, 8.876], [3.046, 14.244, 8.876], [0.161, 2.034, 9.342], [0.161, 10.174, 9.342], [2.835, 16.262, 9.261], [2.835, 8.123, 9.261], [2.835, 4.086, 9.261], [2.835, 12.225, 9.261], [5.63, 6.104, 9.324], [5.63, 14.243, 9.324], [2.79, 2.035, 9.632], [2.79, 10.174, 9.632], [1.257, 4.371, 10.546], [1.257, 12.51, 10.546], [1.257, 7.838, 10.546], [1.257, 15.977, 10.546], [4.111, 7.93, 10.994], [4.108, 16.052, 10.998], [4.114, 4.29, 10.994], [4.11, 12.42, 10.984], [5.755, 2.036, 11.877], [5.861, 10.183, 11.895], [2.774, 6.078, 12.143], [2.755, 14.234, 12.114], [5.764, 16.271, 12.167], [5.782, 8.122, 12.134], [5.772, 4.078, 12.183], [5.741, 12.233, 12.183], [2.994, 2.058, 12.164], [2.95, 10.207, 12.157], [0.074, 6.103, 12.494], [0.039, 14.25, 12.517], [1.604, 3.794, 13.535], [1.478, 12.07, 13.669], [1.579, 0.246, 13.557], [1.617, 8.329, 13.509], [4.532, 0.301, 13.87], [4.576, 8.38, 13.831], [4.51, 3.855, 13.882], [4.412, 11.865, 13.794], [2.859, 6.108, 14.645], [3.064, 14.256, 14.519], [5.986, 2.077, 14.892], [5.938, 10.182, 14.829], [2.985, -0.047, 15.063], [3.01, 8.131, 15.033], [2.95, 4.109, 15.187], [2.959, 12.241, 15.177], [5.957, 6.126, 14.945], [5.878, 14.23, 14.984], [2.823, 1.99, 15.604], [2.545, 10.134, 15.452], [1.066, 4.338, 16.41], [1.991, 13.338, 16.736], [1.792, 7.778, 16.678], [0.853, 16.13, 16.578], [3.61, 18.204, 17.56], [6.474, 17.728, 17.901], [5.113, 20.622, 17.704], [3.348, 23.18, 17.835], [7.96, 20.636, 18.052], [6.142, 23.718, 18.011], [4.923, 26.339, 18.042], [3.684, 29.008, 17.996], [7.929, 26.074, 17.514], [6.504, 28.682, 17.934], [4.828, 31.803, 17.837], [7.854, 31.366, 17.787], [5.008, 16.938, 20.088], [7.952, 16.907, 20.01], [6.423, 19.601, 20.082], [4.853, 22.234, 20.02], [3.637, 19.589, 20.118], [7.77, 22.485, 20.109], [6.493, 25.277, 20.073], [5.022, 27.884, 20.218], [3.599, 24.958, 19.992], [7.992, 27.721, 20.017], [6.409, 30.535, 20.009], [3.527, 30.571, 20.122], [3.546, 18.042, 22.421], [6.437, 18.042, 22.421], [4.991, 20.755, 22.421], [3.546, 23.468, 22.421], [7.882, 20.755, 22.421], [6.437, 23.468, 22.421], [4.991, 26.181, 22.421], [3.546, 28.894, 22.421], [7.882, 26.181, 22.421], [6.437, 28.894, 22.421], [4.991, 31.607, 22.421], [7.882, 31.607, 22.421], [4.991, 17.138, 24.734], [7.882, 17.138, 24.734], [6.437, 19.851, 24.734], [4.991, 22.564, 24.734], [3.546, 19.851, 24.734], [7.882, 22.564, 24.734], [6.437, 25.277, 24.734], [4.991, 27.99, 24.734], [3.546, 25.277, 24.734], [7.882, 27.99, 24.734], [6.437, 30.703, 24.734], [3.546, 30.703, 24.734]]}, "structure_relaxed_by_DFT": {"cell_angstrom": [[5.781, 0.0, 0.0], [0.0, 16.279, 0.0], [0.0, 0.0, 30.234]], "elements": ["O", "O", "O", "O", "O", "O", "Sr", "Sr", "Hf", "Hf", "Hf", "Hf", "Sr", "Sr", "O", "O", "O", "O", "O", "O", "O", "O", "O", "O", "O", "O", "Sr", "Sr", "Hf", "Hf", "Hf", "Hf", "Sr", "Sr", "O", "O", "O", "O", "O", "O", "O", "O", "O", "O", "O", "O", "Sr", "Sr", "Hf", "Hf", "Hf", "Hf", "Sr", "Sr", "O", "O", "O", "O", "O", "O", "O", "O", "O", "O", "O", "O", "Sr", "Sr", "Hf", "Hf", "Hf", "Hf", "Sr", "Sr", "O", "O", "O", "O", "O", "O", "Ti", "Ti", "Ti", "Ti", "Ti", "Ti", "Ti", "Ti", "Ti", "Ti", "Ti", "Ti", "Ti", "Ti", "Ti", "Ti", "Ti", "Ti", "Ti", "Ti", "Ti", "Ti", "Ti", "Ti", "Ti", "Ti", "Ti", "Ti", "Ti", "Ti", "Ti", "Ti", "Ti", "Ti", "Ti", "Ti", "Ti", "Ti", "Ti", "Ti", "Ti", "Ti", "Ti", "Ti", "Ti", "Ti", "Ti", "Ti"], "positions_angstrom": [[3.882, 8.093, 5.5], [3.882, 16.233, 5.5], [3.882, 4.115, 5.5], [3.882, 12.255, 5.5], [0.201, 2.034, 6.038], [0.201, 10.174, 6.038], [2.731, 6.104, 6.349], [2.731, 14.244, 6.349], [5.54, 0.048, 6.476], [5.54, 8.187, 6.476], [5.539, 4.021, 6.476], [5.539, 12.161, 6.476], [2.749, 2.035, 6.189], [2.749, 10.174, 6.189], [0.145, 6.104, 6.472], [0.145, 14.243, 6.472], [1.655, 3.899, 7.608], [1.655, 12.039, 7.608], [1.655, 0.17, 7.608], [1.655, 8.309, 7.608], [4.643, 0.25, 8.194], [4.643, 8.389, 8.194], [4.643, 3.819, 8.194], [4.643, 11.958, 8.194], [3.046, 6.104, 8.876], [3.046, 14.244, 8.876], [0.161, 2.034, 9.342], [0.161, 10.174, 9.342], [2.835, 16.262, 9.261], [2.835, 8.123, 9.261], [2.835, 4.086, 9.261], [2.835, 12.225, 9.261], [5.63, 6.104, 9.324], [5.63, 14.243, 9.324], [2.79, 2.035, 9.632], [2.79, 10.174, 9.632], [1.257, 4.371, 10.546], [1.257, 12.51, 10.546], [1.257, 7.838, 10.546], [1.257, 15.977, 10.546], [4.113, 7.889, 10.928], [4.117, 16.025, 10.941], [4.116, 4.314, 10.944], [4.111, 12.448, 10.946], [5.712, 2.041, 11.807], [5.842, 10.188, 11.817], [2.744, 6.059, 12.106], [2.742, 14.255, 12.113], [5.748, 16.283, 12.176], [5.745, 8.135, 12.13], [5.76, 4.072, 12.187], [5.729, 12.23, 12.193], [2.999, 2.053, 12.196], [2.922, 10.232, 12.205], [0.045, 6.111, 12.477], [0.043, 14.252, 12.499], [1.597, 3.774, 13.477], [1.473, 12.02, 13.64], [1.593, 0.302, 13.467], [1.547, 8.352, 13.5], [4.515, 0.314, 13.818], [4.483, 8.497, 13.718], [4.514, 3.842, 13.844], [4.399, 11.879, 13.757], [2.834, 6.107, 14.538], [2.972, 14.275, 14.497], [5.986, 2.075, 14.896], [5.867, 10.187, 14.893], [2.926, -0.036, 15.063], [2.957, 8.11, 14.961], [2.946, 4.101, 15.174], [2.933, 12.239, 15.166], [5.928, 6.079, 14.948], [5.888, 14.264, 14.998], [2.831, 2.003, 15.569], [2.569, 10.131, 15.412], [1.144, 4.316, 16.322], [1.962, 13.294, 16.674], [1.939, 7.788, 16.698], [1.117, 16.142, 16.372], [3.656, 18.146, 17.575], [6.47, 17.67, 17.858], [5.076, 20.586, 17.728], [3.484, 23.26, 17.862], [7.981, 20.702, 18.005], [6.295, 23.655, 18.01], [5.019, 26.254, 18.081], [3.651, 28.904, 18.003], [8.009, 26.088, 17.517], [6.492, 28.713, 17.952], [4.857, 31.644, 17.933], [7.926, 31.337, 17.762], [5.019, 16.959, 20.063], [7.985, 16.847, 19.933], [6.453, 19.55, 20.002], [4.969, 22.161, 20.01], [3.633, 19.559, 20.045], [7.848, 22.424, 20.107], [6.571, 25.187, 20.094], [5.044, 27.912, 20.192], [3.608, 24.995, 20.022], [7.984, 27.634, 20.009], [6.491, 30.52, 20.019], [3.543, 30.523, 20.118], [3.574, 18.046, 22.374], [6.465, 18.046, 22.374], [5.02, 20.76, 22.374], [3.574, 23.473, 22.374], [7.91, 20.76, 22.374], [6.465, 23.473, 22.374], [5.02, 26.186, 22.374], [3.574, 28.899, 22.374], [7.91, 26.186, 22.374], [6.465, 28.899, 22.374], [5.02, 31.612, 22.374], [7.91, 31.612, 22.374], [5.02, 17.142, 24.687], [7.91, 17.142, 24.687], [6.465, 19.855, 24.687], [5.02, 22.568, 24.687], [3.574, 19.855, 24.687], [7.91, 22.568, 24.687], [6.465, 25.281, 24.687], [5.02, 27.994, 24.687], [3.574, 25.281, 24.687], [7.91, 27.994, 24.687], [6.465, 30.708, 24.687], [3.574, 30.708, 24.687]]}, "notes_on_the_results": {"warnings": ["The ceramic's top, from which the height is taken, is at its highest O, and 0.73 Å above the bare face's. Of the atoms in its outer 1 Å, 5 of 8 O have risen by 0.14 to 0.73 Å, 2 of 4 Hf have risen by 0.17 to 0.18 Å, 2 of 8 O have sunk by 0.45 to 0.50 Å and 4 of 4 Sr have sunk by 0.12 to 0.41 Å. The rest have kept their heights within 0.1 Å."]}, "run_times": ["search of a film's placings with PET-MAD (128 atoms): 132 s on 16 vCPUs (Intel Xeon).", "r²SCAN+rVV10 relaxation of a slab, 5 runs (48 to 128 atoms): 41 to 1,361 s each on 16 vCPUs (AMD EPYC, Intel Xeon).", "r²SCAN+rVV10 levels of a slab (128 atoms): 125 s on 16 vCPUs (AMD EPYC)."]}